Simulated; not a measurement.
{"formula": "Hf2AuIn", "space_group": "P4/mmm", "property": "Bader charges", "method": {"name": "r²SCAN, with Bader's analysis of the density", "program": "our DFT code", "known_error": "In our tests on over 100 crystals, our DFT code's and VASP's mean charges of an element differed by 0.01 e in the median, and by about 0.3 e at most, in perchlorates, where our DFT code's match a calculation with all the electrons."}, "notes": ["A Bader charge is not an oxidation state: in a salt it's usually smaller, and in an alloy it also counts how the atoms share the space.", "Our own script averages the atoms' charges, and gives any maximum of the density on a bond between two like atoms of a non-metal or metalloid to those atoms.", "Electrons between the atoms, as in an electride, count as an atom's unless the density has a maximum there.", "The values leave out spin–orbit coupling."], "structure": {"cell": {"a": 3.101, "c": 8.393}, "sites": [["Hf", "2g", 0, 0, 0.2348], ["Au", "1c", 0.5, 0.5, 0], ["In", "1d", 0.5, 0.5, 0.5]], "relaxed_in": "r²SCAN", "starting_structure": "a calculated one from the Alexandria database"}, "values": {"mean_charges_e": {"Hf": 1.14, "Au": -1.45, "In": -0.83}, "mean_basin_volumes_Å3": {"Hf": 16.5, "Au": 23.4, "In": 24.3}}, "ground_state": {"method": "r²SCAN", "program": "our DFT code", "energy_above_hull_meV_per_atom": 69, "magnetic_order": "none"}, "run_times": {"this_property": ["Our DFT code, r²SCAN single point with Bader charges (4 atoms, 2,560 k-points): 26 s on 4 vCPUs (AMD EPYC)."]}}